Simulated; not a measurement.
{"formula": "Ti3Al5", "space_group": "I4/mmm", "property": "optical response and colour of a metal", "method": {"name": "r²SCAN", "program": "dft", "known_error": "In our tests on 21 metals, its reflectance near 633 nm missed the measured one by 4 percentage points in the median, but by 19 to 28 in copper, TiN and AuAl₂, and in an earlier test by 38 in VN."}, "notes": ["The spectrum is that of independent particles, without local fields or spin–orbit coupling. The free electrons' damping isn't calculated, but taken as 0.1 eV. The transitions between bands are smeared by 0.1 eV, and their lifetimes, which would smooth peaks and dips, are left out.", "A reflectance is a flat surface's at normal incidence, and the colour is that of its mirror reflection in daylight. They and ε are means over polarisations. The film is free-standing and has that mean ε, and the sunlight is AM1.5G. The sphere is far smaller than the wavelength, and a value for a range is a mean over photon energy.", "The lowest plasmon is taken as the first energy at which ε₁ rises through zero with an ε₂ under 2, or under 5 if that zero is sharp. The strongest peak of energy loss can lie far higher. Over 8 eV ε₁ often grazes zero, so the plasmon can be many eV wide, and another zero could have counted. Its energy hasn't been tested against measurement."], "values": {"unscreened_plasma_energy_of_free_electrons_eV": 3.78, "least_unscreened_plasma_energy_over_polarisations_eV": 2.97, "polarisation_of_plasmon_and_onset": "across c", "lowest_plasmon_eV": 16.92, "interband_onset_eV": null, "reflectance_percent": {"450 nm": 52, "550 nm": 55, "633 nm": 57, "650 nm": 58}, "permittivity_at_633_nm": {"ε1": -1.3, "ε2": 24}, "interband_ε2": {"0.5 eV": 39, "0.75 eV": 26, "1 eV": 26, "1.25 eV": 32, "1.5 eV": 34, "2 eV": 23, "3 eV": 14, "5 eV": 15}, "plasmonic_quality_−ε1/ε2_at_633_nm": 0.05, "colour_CIELAB": {"L*": 79, "a*": 1, "b*": 2, "C*": 2}, "sunlight_absorbed_by_an_opaque_piece_percent": 43, "daylight_through_a_10_nm_film_percent": 21, "width_of_hyperbolic_range_eV": 0.0, "absorption_of_a_small_sphere_in_water_um2_per_um3": {"400 to 700 nm": 14, "700 to 1350 nm": 4.1}, "mean_interband_ε2_from_800_to_2500_nm": 30}, "structure": {"cell": {"a": 3.928, "c": 16.369}, "sites": [["Ti", "2a", 0, 0, 0], ["Ti", "4e", 0, 0, 0.2432], ["Al", "2b", 0, 0, 0.5], ["Al", "8g", 0, 0.5, 0.1257]], "relaxed_in": "r²SCAN", "starting_structure": "a calculated one from the Alexandria database"}, "ground_state": {"method": "r²SCAN", "program": "dft", "energy_above_hull_meV_per_atom": 8, "magnetic_order": "none"}, "notes_on_the_results": {"notes": ["The free electrons' plasma energy is 3.78 eV (4.1 across c and 3.0 along c). The plasmon is given for light polarised across c, where the crystal conducts best. That polarisation's ε₁ first rises through zero at 0.91 eV, but with an ε₂ of 26 that is too damped to count as a plasmon. The lowest zero that is sharp, or has little loss, is the plasmon at 16.92 eV.", "Up to 8 eV, the mean ε₂ of the transitions between bands has local peaks of 35 at 1.4 eV and 15 at 5.0 eV. For light polarised across c, the ε₂ of the transitions between bands is already over 1 at 0.3 eV, the lowest energy that is looked at, so no onset is given. A clear window, in which it stays under 1 just above the plasmon, is looked for only where the plasmon lies under 5 eV.", "At 633 nm, by axis, ε is 0.88 + 22i across c and −5.6 + 27i along c. Depending on the polarisation, it reflects 55% across c and 62% along c, a contrast of 8 points by the unrounded values.", "The absorption of a small sphere of it in water has no strong, clear peak between 0.5 and 5 eV, but rises to 35 μm² per μm³ by 5 eV. The sphere's plasmon needs ε₁ near −3.5 and a small ε₂.", "From 1.76 eV to 2.55 eV, ε₁ is negative for one polarisation and positive for another, and that is the widest of several such stretches. But to count as hyperbolic it has to be larger in size than ε₂ in both, and no such range is 0.05 eV wide. Within that stretch it comes nearest at 2.08 eV, where ε is 1.4 + 21i across c and −3.8 + 23i along c."]}, "run_times": {"this_property": ["r²SCAN single point with independent-particle optics (8 atoms, 512 k-points, 54 empty bands): 3.2 min on 4 vCPUs (AMD EPYC)."]}}